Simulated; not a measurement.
{"formula": "ZrTi2Mn", "space_group": "Immm", "property": "Bader charges", "method": {"name": "r²SCAN, with Bader's analysis of the density", "program": "our DFT code", "known_error": "In our tests on over 100 crystals, our DFT code's and VASP's mean charges of an element differed by 0.01 e in the median, and by about 0.3 e at most, in perchlorates, where our DFT code's match a calculation with all the electrons."}, "notes": ["A Bader charge is not an oxidation state: in a salt it's usually smaller, and in an alloy it also counts how the atoms share the space.", "Our own script averages the atoms' charges, and gives any maximum of the density on a bond between two like atoms of a non-metal or metalloid to those atoms.", "Electrons between the atoms, as in an electride, count as an atom's unless the density has a maximum there."], "structure": {"cell": {"a": 3.104, "b": 4.63, "c": 9.32}, "sites": [["Zr", "2a", 0, 0, 0], ["Ti", "4j", 0.5, 0, 0.29], ["Mn", "2c", 0.5, 0.5, 0]], "relaxed_in": "r²SCAN", "starting_structure": "a calculated one from the Alexandria database"}, "values": {"mean_charges_e": {"Zr": 0.82, "Ti": 0.56, "Mn": -1.94}, "mean_basin_volumes_Å3": {"Zr": 17.1, "Ti": 14.3, "Mn": 21.3}}, "ground_state": {"method": "r²SCAN", "program": "our DFT code", "energy_above_hull_meV_per_atom": 54, "magnetic_order": "none"}, "run_times": {"this_property": ["Our DFT code, r²SCAN single point with Bader charges (4 atoms, 3,000 k-points): 39 s on 4 vCPUs (AMD EPYC)."]}}